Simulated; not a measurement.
{"formula": "C7H5ClO2Ru", "space_group": "P2_1/c", "property": "relaxed structure and formation energy", "method": {"name": "r²SCAN+rVV10", "program": "dft", "known_error": "On molecular and organic crystals with hydrogen in our tests, none with a Hubbard U, it put 14 formation energies 0.1 eV per atom below their measured enthalpies, and made volumes 5% too small, on average. Its competing phases and elements may have used any of our builds. Put on one zero, their energies agreed within 0.13 meV per atom in nine of ten, but about one magnetic run in fifty ended in another state."}, "notes": ["The hull is built from a list of measured and predicted phases of these elements, in the same method. Most of those were relaxed by a learned potential and then loosely by DFT, which in a few left the potential's cell as it was.", "In our tests the cohesive energies of 22 transition metals missed by 0.4 eV per atom on average, and a compound carries its elements' errors in proportion.", "The formation energy leaves out zero-point energy, which matters with so much hydrogen.", "The cohesive energy is relative to free atoms, and not to free molecules.", "An organic compound can lie far above the hull and still keep, since its bonds change only over high barriers.", "The groups are judged by their atoms' distances, and leave out bonds to metals.", "A label such as H1 counts that element's sites, in the structure's order.", "The formation energy is relative to hcp Ru, H₂ molecules, graphite, O₂ molecules and Cl₂ molecules.", "Our list of phases has no other structure of this formula, so none was compared.", "In a crystal of molecules, the gap in r²SCAN+rVV10 was typically 35 to 45% narrower than by G₀W₀ in our tests."], "values": {"formation_energy_eV_per_atom": -0.28, "energy_above_hull_meV_per_atom": 228, "cohesive_energy_eV_per_atom": 5.24, "band_gap_eV": 2.99, "gap_is_direct": true, "least_direct_gap_eV": 2.99, "density_g_per_cm3": 2.18, "volume_Å3_per_atom": 12.28, "magnetic_order": "none", "covalent_groups_of_non_metals_per_formula_unit": {"C5H5": 1, "CO": 2}, "dimensions_of_bonding": 0, "is_polar": false, "nearest_neighbours_Å": {"H–C": 1.08, "C–O": 1.15, "Ru–C": 1.87, "Ru–Cl": 2.42}, "neighbours": {"Ru": "7 C (2 at 1.87 and 5 at 2.20 to 2.30 Å, the nearest two 92° apart) and 1 Cl at 2.42 Å", "H1, H2, H3, H4 and H5": "1 C at 1.08 Å", "C1, C2, C3, C5 and C6": "1 H at 1.08 Å, 2 C at 1.41 to 1.44 Å (C–C–C 107 to 109°) and 1 Ru at 2.20 to 2.30 Å", "C4 and C7": "1 O at 1.15 Å and 1 Ru at 1.87 Å (O–C–Ru 175 to 176°)", "O1 and O2": "1 C at 1.15 Å", "Cl": "1 Ru at 2.42 Å"}, "lowest_mixture_of_other_formulas": [{"formula": "C", "share_of_atoms": 0.438}, {"formula": "(H3O)Cl·2H2O", "space_group": "Cc", "share_of_atoms": 0.344, "formation_energy_eV_per_atom": -1.036, "structure_is_from": "the Materials Project"}, {"formula": "(H3O)Cl", "space_group": "R3m", "share_of_atoms": 0.156, "formation_energy_eV_per_atom": -0.969, "structure_is_from": "the Materials Project"}, {"formula": "Ru", "share_of_atoms": 0.062}], "energy_above_that_mixture_meV_per_atom": 228}, "structure": {"cell": {"a": 6.449, "b": 10.377, "c": 11.846, "beta": 97.42}, "sites": [["Ru", "4e", 0.058, 0.2403, 0.4167], ["H", "4e", 0.1174, 0.6817, 0.3798], ["H", "4e", 0.2064, 0.574, 0.9504], ["H", "4e", 0.1867, 0.5258, 0.5637], ["H", "4e", 0.312, 0.6716, 0.7463], ["H", "4e", 0.3153, 0.5808, 0.1777], ["C", "4e", 0.1694, 0.7118, 0.4662], ["C", "4e", 0.2158, 0.6585, 0.0043], ["C", "4e", 0.2048, 0.6293, 0.563], ["C", "4e", 0.2258, 0.1285, 0.8702], ["C", "4e", 0.2698, 0.7069, 0.6609], ["C", "4e", 0.2772, 0.663, 0.1233], ["C", "4e", 0.2648, 0.1902, 0.5333], ["O", "4e", 0.3244, 0.0428, 0.8466], ["O", "4e", 0.3804, 0.1594, 0.6105], ["Cl", "4e", 0.1745, 0.089, 0.2831]], "relaxed_in": "r²SCAN+rVV10", "before_relaxation": {"source": "a measured one from the Crystallography Open Database", "space_group": "P2_1/c", "cell": {"a": 6.679, "b": 10.676, "c": 12.15, "beta": 99.86}, "sites": [["Ru", "4e", 0.0644, 0.2433, 0.4165], ["H", "4e", 0.096, 0.6779, 0.3976], ["H", "4e", 0.1689, 0.5977, 0.9552], ["H", "4e", 0.1748, 0.5442, 0.5667], ["H", "4e", 0.2927, 0.6811, 0.7307], ["H", "4e", 0.2965, 0.5983, 0.1629], ["C", "4e", 0.1441, 0.706, 0.4698], ["C", "4e", 0.1852, 0.6674, 0.0018], ["C", "4e", 0.1881, 0.6309, 0.5649], ["C", "4e", 0.2204, 0.1317, 0.8605], ["C", "4e", 0.2553, 0.7076, 0.6572], ["C", "4e", 0.2562, 0.6682, 0.1189], ["C", "4e", 0.2837, 0.2031, 0.5303], ["O", "4e", 0.3132, 0.0534, 0.8314], ["O", "4e", 0.4076, 0.1788, 0.6025], ["Cl", "4e", 0.1771, 0.091, 0.2939]]}}, "measured": ["Measured at an unlisted temperature: a = 6.679 Å, b = 10.676 Å, c = 12.150 Å and β = 99.86° (Fuller et al., CrystEngComm, 2012; COD 7206906). The relaxed volume is 7.9% smaller. In the measured cell, the relaxed fractional coordinates put the farthest atom 0.37 Å from its measured place."], "notes_on_the_results": {"notes": ["DFT reaches this structure both by itself and after a learned potential has taken the relaxation's first steps. No distortion of lower symmetry was looked for, except any that an order of spins or orbitals brings, so the crystal may be unstable against one.", "Its volume ends 8% smaller than in the measured structure from which it began. The calculation leaves out thermal and zero-point expansion.", "The strongest bonds, judged by their lengths, form separate RuH₅C₇O₂Cl groups, and the shortest contact between those is H–O at 2.37 Å. Between atoms other than H it is C–O at 3.09 Å.", "No moments survive from a start with parallel spins.", "The band gap is direct, at the zone-boundary point k = (0.5, 0, 0). The valence bands are as high at a point near k = (0.37, 0.06, −0.5), to within 0.01 eV. Here k is in the reciprocal axes of the conventional cell."]}, "run_times": {"relaxation_and_ground_state": ["The learned potential PET-MAD, first guess at the structure, which DFT may not use (64 atoms): 35 s on 4 vCPUs (AMD EPYC).", "r²SCAN+rVV10 single point, 2 runs (64 atoms, spin-polarised): 9 s (12 k-points) and 11 s (16 k-points) on 16 vCPUs (AMD EPYC).", "r²SCAN+rVV10 relaxation, 3 runs (64 atoms): from 15 s (12 k-points, 10 steps) to 71 s (12 k-points, 14 steps) on 16 vCPUs, summing to 1.9 min.", "r²SCAN+rVV10 single point with band energies, 2 runs (64 atoms, 16 k-points): 10 s (bands at 20 k-points) and 55 s (bands at 61 k-points) on 16 vCPUs.", "Together these used 55 vCPU-minutes."]}}